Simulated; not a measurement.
{"formula": "TiFeIrAl", "space_group": "F-43m", "property": "point defect", "of": {"defect": "Fe vacancy"}, "method": {"name": "HSE06 supercell at one k-point, with the atoms held where r²SCAN left them after a search in PBEsol, and corrected for its size", "program": "VASP 6.6.1, with our DFT code for the band gap and the permittivities, and pydefect 0.10.1 for the correction"}, "notes": ["HSE06 may make the gap of a non-magnetic compound of Fe far too wide, as it does pyrite's by over 1 eV, so levels may lie nearer one edge or both than is given.", "The remaining notes are on the crystal's structure and ground state.", "In an intermetallic compound, boride, carbide or silicide of a transition metal, the gap in r²SCAN can be too wide as well as too narrow."], "caution": "Some of these results are doubtful; see the notes after them.", "values": {"host_band_gap_eV": 1.62, "stable_charges": null, "transition_levels": [{"charges": "0/-1", "above_valence_band_eV": null, "below_conduction_band_eV": null}, {"charges": "-1/-2", "above_valence_band_eV": null, "below_conduction_band_eV": null}]}, "structure": {"cell": {"a": 5.946}, "sites": [["Ti", "4a", 0, 0, 0], ["Fe", "4c", 0.25, 0.25, 0.25], ["Ir", "4d", 0.75, 0.75, 0.75], ["Al", "4b", 0.5, 0.5, 0.5]], "relaxed_in": "r²SCAN", "starting_structure": "a calculated one from the Open Quantum Materials Database"}, "ground_state": {"method": "r²SCAN", "program": "our DFT code", "energy_above_hull_meV_per_atom": 0, "magnetic_order": "none"}, "notes_on_the_results": {"notes": ["Charges from +2 to −4 were calculated, in a supercell of 64 atoms whose images lie 10.3 Å apart. There, at one mean-value k-point, away from Γ, VASP relaxed 13 defect structures with PBEsol, and then, with r²SCAN, the best at each charge that the defect held. A relaxation stops, often at its first step in the second functional, once it is predicted to gain under 4 meV more in the first or 8 meV in the second, and that gain is counted. One that runs out of steps may have up to 50 meV left. The size correction (after Kumagai and Oba) uses a static permittivity of 45.", "VASP then ran HSE06 on one of the defect's structures and on the perfect cell, with the atoms held. Those are the states that were stable in r²SCAN or might become so, and the hybrid hasn't tested any other charge. The valence-band top is the perfect cell's highest level, moved by r²SCAN's step from its k-point to the true top, and the gap of 1.6 eV is HSE06's by our DFT code. These values leave out spin–orbit coupling, which narrows the ground state's gap by 0.02 eV.", "As the Fermi level rises through the gap, the defect's charge seems to go from 0 to −1, then −2. (0/−1) isn't settled: at a charge of 0, a further hole may well be held like the one before it, but this method can't show by how much. (−1/−2) isn't settled: at a charge of −1, its hole might trap itself in so polar a crystal, and no distortion that would trap it was calculated. It isn't known whether the defect can turn positive.", "Counting from the valence-band top, the study from r²SCAN's energies, in the same gap, has (0/−1) not settled; (−1/−2) not settled. Not all of that study's levels are settled.", "At a charge of −2, its 4 nearest Ti (at first 2.57 Å away) move about 0.1 Å inwards, its 4 nearest Al (at first 2.57 Å away) move about 0.05 Å inwards, and its 6 nearest Ir (at first 2.97 Å away) move by under 0.05 Å on average."], "on_the_method": {"known_error": "This sort of defect wasn't checked systematically, but donors' levels deeper than 0.1 eV were 0.3 eV from measured ones on average, and anion vacancies' 0.5 eV."}}, "run_times": {"this_property": ["Our DFT code, r²SCAN single point (4 atoms, 6×6×6 k-mesh): 3 s on 4 vCPUs (AMD EPYC).", "Our DFT code, HSE06 single point with band energies (4 atoms, 7×7×7 k-mesh, bands at 1 k-point): 18 s on 16 vCPUs (Intel Xeon).", "Our DFT code, r²SCAN single point with band energies (4 atoms, 7×7×7 k-mesh, bands at 4 k-points): 3 s on 4 vCPUs (AMD EPYC).", "Our DFT code, r²SCAN DFPT Γ-point phonons, permittivity and Born charges with their ground state (4 atoms, 9×9×9 k-mesh, 14×14×14 k-mesh for the density and further k-points of its own for the field's response): 46 s on 4 vCPUs (AMD EPYC).", "pydefect, finite-size charge corrections, 15 runs: 1 to 3 s each on 4 vCPUs (AMD EPYC), summing to 23 s.", "Its runs, timed or not, include those on the perfect crystal, and the semilocal search for the defect's structures."]}}